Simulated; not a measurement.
{"formula": "Ga2S3", "space_group": "Imm2", "property": "refractive index and optical absorption", "method": {"name": "r²SCAN by independent particles, moved to HSE06's gap, without excitons, local fields, phonons or spin–orbit coupling", "program": "dft", "known_error": "In our tests on 54 crystals with direct gaps over 1.2 eV, it missed the refractive index measured below the gap by 3% on average, while Abbe numbers were about a quarter too high, and absorption near the edge was often only half the measured."}, "notes": ["The onsets share the error of HSE06's gap. In our tests on 150 semiconductors to which it gave 1 to 4 eV, HSE06 missed the measured gap by 0.3 eV on average, and was up to about 1 eV too narrow in ionic ones.", "The remaining notes are on the crystal's structure and ground state.", "The gap in r²SCAN is typically 20 to 30% too narrow, by our tests."], "values": {"refractive_index_at_long_wavelengths": 2.34, "electronic_permittivity": 5.48, "refractive_index_at_589_nm": 2.45, "refractive_index_at_589_nm_by_polarisation": {"along a": 2.41, "along b": 2.46, "along c": 2.47}, "birefringence_at_long_wavelengths": 0.053, "birefringence_at_589_nm": 0.053, "abbe_number": null, "onset_of_direct_absorption_at_1_per_μm_eV": 2.99, "onset_above_band_gap_eV": 0.41, "onset_of_direct_absorption_at_10_per_μm_eV": 4.39, "direct_absorption_at_589_nm_per_μm": 0, "efficiency_of_an_ideal_solar_cell_0.5_μm_thick_by_direct_absorption_percent": 5.0}, "measured": ["Measured on Ga2S3 (γ, F-43m): electronic permittivity 5.8 (298 K, infrared reflectivity).", "Measured on Ga2S3 (β, monoclinic, Cc): size of the birefringence 0.0239 (single crystal)."], "structure": {"cell": {"a": 3.677, "b": 11.135, "c": 5.365}, "sites": [["Ga", "4d", 0, 0.1593, 0], ["S", "2a", 0, 0, 0.2434], ["S", "4d", 0, 0.3338, 0.2358]], "relaxed_in": "r²SCAN", "starting_structure": "a calculated one from the Alexandria database"}, "ground_state": {"method": "r²SCAN", "program": "dft", "energy_above_hull_meV_per_atom": 0, "magnetic_order": "none"}, "notes_on_the_results": {"notes": ["Every transition is moved up by 0.63 eV, which makes the least direct gap 2.72 eV, as in HSE06. The band gap in HSE06 is 2.59 eV, and without phonons nothing is absorbed between the two.", "The transition across r²SCAN's least direct gap, at Γ, is allowed: its Kane energy 2|p|²/m is 1.0 eV, as a mean over polarisations (3.1 along a, 0.00 along b and 0.00 along c).", "Some polarisation reaches 1 per μm at 2.75 eV, and at 3.72 eV all of them do, a spread of 0.97 eV. By axis, it is first reached at 2.75 eV along a, 3.72 eV along b and 3.58 eV along c.", "Up to 10 eV, the mean ε₂, smoothed, has peaks of 9.4 at 5.6 eV and 9.7 at 7.3 eV.", "The mean index rises by 0.0912 from 656 to 486 nm, for an Abbe number of 15.9, which doesn't count, since the crystal absorbs at or near those wavelengths.", "Sunlight (AM1.5G) offers 5.2 mA/cm² above the band gap of 2.59 eV, of which a film 500 nm thick on a mirror, with no reflection at its front, absorbs 2.4. With only the radiative loss of a perfect absorber with that gap, a film's efficiency would be 5.0%."]}, "run_times": {"this_property": ["HSE06 single point with band energies (5 atoms, 72 k-points, bands at 2 k-points): 24 s on 16 vCPUs (AMD EPYC).", "r²SCAN single point with independent-particle optics, 2 runs (5 atoms, 144 k-points): 9 s (1 k-point for the optics, 10 empty bands) and 55 s (22 empty bands) on 4 vCPUs (Intel Xeon).", "Together these used 11 vCPU-minutes."]}}